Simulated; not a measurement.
{"formula": "Rb3NdBi2Se6", "space_group": "C2/m", "property": "effective masses", "method": {"name": "r²SCAN+rVV10 without spin–orbit coupling or phonons, as the bare bands' conductivity masses, averaged over each edge's carriers at 300 K", "program": "Our DFT code and BoltzTraP2 26.3.1", "known_error": "Without spin–orbit coupling, masses in compounds of Tl, Pb, Bi, Po or At can be far off, and in our tests on two lead chalcogenides were about four times the measured ones or more."}, "notes": ["A carrier's mass is the harmonic mean over directions.", "The distance to the next band is the least at one k-point, among the states within 0.1 eV of the edge.", "Spin–orbit coupling on its heavy atoms can change the masses markedly.", "Real 4f levels, which are left out, can lie within the gap, and then take the place of a band edge.", "Coordinates of k are in the reciprocal axes of the conventional cell.", "The remaining notes are on the crystal's structure and ground state.", "Nd is calculated as trivalent, with its 4f electrons held in the core, so their moment and levels are left out. Its PAW file is pslibrary's, regenerated with an added f projector that was set by agreement with VASP.", "Without spin–orbit coupling, the gap in r²SCAN+rVV10 of a compound of Pb, Bi or Po can be far wider than the real one, as it is in PbTe and Bi₂Te₃.", "With spin–orbit coupling a gap in r²SCAN+rVV10 is usually too narrow, so it needn't be nearer the real one than the gap without.", "The ground state's values with spin–orbit coupling are our DFT code's without it, plus the changes that VASP finds in r²SCAN, since our DFT code can't add it with our PAW files that hold 4f electrons in the core."], "caution": "The crystal's structure or ground state is in some doubt; see the notes after the results.", "values": {"electron_mass_mₑ": 0.61, "electron_masses_by_direction_mₑ": {"along a": 0.41, "along b": 0.45, "normal to the ab plane": 4.2}, "electron_density_of_states_mass_mₑ": 0.85, "effective_density_of_conduction_states_at_300_K_per_cm3": 2e+19, "conduction_bottom_at": "zone-boundary point k = (0, 0, 0.5)", "distance_to_the_next_conduction_band_eV": 0.78, "hole_mass_mₑ": 1.1, "hole_masses_by_direction_mₑ": {"along a": 0.72, "along b": 0.76, "normal to the ab plane": 21}, "hole_density_of_states_mass_mₑ": 4.6, "effective_density_of_valence_states_at_300_K_per_cm3": 2.5e+20, "valence_top_at": "zone-boundary point k = (0, 1, 0.5)", "distance_to_the_next_valence_band_eV": 0.11}, "structure": {"cell": {"a": 7.464, "b": 12.932, "c": 8.299, "beta": 107.44}, "sites": [["Rb", "2a", 0, 0, 0], ["Rb", "4g", 0, 0.3328, 0], ["Nd", "2d", 0, 0.5, 0.5], ["Bi", "4h", 0, 0.1666, 0.5], ["Se", "4i", 0.2334, 0, 0.7047], ["Se", "8j", 0.2357, 0.3326, 0.7044]], "relaxed_in": "r²SCAN+rVV10", "starting_structure": "a calculated one from the Alexandria database"}, "ground_state": {"method": "r²SCAN+rVV10", "program": "our DFT code", "energy_above_hull_meV_per_atom": 0, "magnetic_order_without_4f_moments": "none"}, "notes_on_the_results": {"notes": ["The remaining notes are on the crystal's structure and ground state.", "The ground state's band edges weren't searched for again with spin–orbit coupling, so its gap with that may be too wide."]}, "run_times": {"this_property": ["Our DFT code, r²SCAN+rVV10 single point with band energies, 6 runs (12 atoms, 3×3×3 k-mesh): from 13 s (bands at 55 k-points) to 54 s (bands at 320 k-points) on 16 vCPUs (Intel Xeon), summing to 2.9 min.", "BoltzTraP2, band interpolation and Boltzmann transport (12 atoms, 5 bands, 705 irreducible k-points): 26 s on 4 vCPUs (Intel Xeon).", "Together these used 47 vCPU-minutes."]}}